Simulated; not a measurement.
{"formula": "BaTiO3", "space_group": "R3m", "property": "a dopant's or impurity's charge states, levels and formation energy", "of": {"defect": "interstitial Pt"}, "series": ["Guests between the atoms in BaTiO3 (R3m)", "Pt between the atoms in different crystals"], "results": {"r²SCAN": {"method": {"name": "r²SCAN supercell at one k-point, searched from several starting structures in PBEsol, corrected for its size, and set against HSE06's band edges", "program": "VASP 6.6.1 for the supercells and the alignment of the band edges, and our DFT code for the host's permittivities, gap in HSE06 and competing phases, with our own scripts for the search, the relaxations and the size correction", "known_error": "As it's run here, against 10 measured levels of interstitials (all in Si or Ge), this method was 0.08 eV off on average, or 7% of the gap (18% at worst), where guessing mid-gap is 27% off. Any that it didn't find in the gap (2) count as at its edge. That passed our mark. As it's run here, against 33 measured levels of 4d and 5d metals on a site (21 in Si or Ge), this method was 0.18 eV off on average, or 14% of the gap (35% at worst), and mostly too high, where guessing mid-gap is 26% off. Any that it didn't find in the gap (5) count as at its edge. That passed our mark. The tests of the method as it's run here weren't blind: the calculation, and our rules for which values count, were refined after results on those cases had been seen, though nothing was fitted to them. Formation energies were checked only for 8 interstitial 3d metals in Si, and were 0.43 eV (16%) from measured ones on average, and mostly too low.", "formation_energies": "They are VASP's, all lowered by 0.59 eV, which is our DFT code's difference from it on single points at a charge of +2, each with its own elements. That is because VASP's PAW files here are lighter. At a charge of +6 the shifted energy still lies about 0.20 eV above our DFT code's. The codes' difference can change with the guest's valence and bonds, so at another charge most of that shift may not apply."}, "values": {"host_band_gap_in_HSE06_eV": 3.96, "stable_charges": [5, 4, 3, 2, 1], "further_charges_may_be_stable": true, "transition_levels": [{"charges": "+5/+4", "above_valence_band_eV": 0.33, "below_conduction_band_eV": 3.63}, {"charges": "+4/+3", "above_valence_band_eV": 0.72, "below_conduction_band_eV": 3.24}, {"charges": "+3/+2", "above_valence_band_eV": 1.03, "below_conduction_band_eV": 2.93}, {"charges": "+2/+1", "above_valence_band_eV": null, "below_conduction_band_eV": null}], "formation_energy_with_fermi_level_at_valence_band_top_eV": {"+5": -1.93, "+4": -1.6, "+3": -0.88, "+2": 0.15, "+1": null}, "formation_energy_with_fermi_level_in_mid_gap_eV": 4.11, "growth_for_these_energies": {"favours_the_defect": "most", "chemical_potentials_from_elements_at_0_K_eV": {"Pt": 0.0}, "in_equilibrium_with": ["elemental Pt"]}, "unpaired_electrons": {"+5": 3, "+4": 2, "+3": 1, "+2": 0, "+1": 1}, "capture_of_a_carrier": {"charge_before": 3, "captures": "electron", "zero_phonon_line_eV": 2.93, "relaxation_energy_eV": 0.76, "mean_phonon_energy_meV": 70, "huang_rhys_factor": 10.7, "classical_barrier_to_nonradiative_capture_eV": 1.56, "emission_peak_if_radiative_eV": 2.17, "emission_width_at_300_K_eV": 0.58}}, "bader_charges": {"method": "Bader's partition of r²SCAN's density in our DFT code, on VASP's structures and spins, in units of e. They are usually much smaller than formal charges.", "by_the_cell's_charge": {"+6": {"guest": 1.26, "nearest_neighbours": [{"element": "O", "count": 4, "mean_charge": -1.0, "in_the_perfect_crystal": -1.29}]}, "+5": {"guest": 1.38, "nearest_neighbours": [{"element": "O", "count": 4, "mean_charge": -1.0, "in_the_perfect_crystal": -1.29}]}, "+4": {"guest": 1.16, "nearest_neighbours": [{"element": "O", "count": 4, "mean_charge": -1.05, "in_the_perfect_crystal": -1.29}]}, "+3": {"guest": 1.0, "nearest_neighbours": [{"element": "O", "count": 4, "mean_charge": -1.13, "in_the_perfect_crystal": -1.29}]}, "+2": {"guest": 0.77, "nearest_neighbours": [{"element": "O", "count": 4, "mean_charge": -1.19, "in_the_perfect_crystal": -1.29}]}}}, "second_code": {"method": "Our DFT code repeated the stable states in r²SCAN as single points on VASP's structures and spins, with its own PAW files and its own energies of the elements. It then searched each for a lower electronic state, with the spin free and the atoms held. The structures, the band edges, any change in a larger supercell and any hydrogen-like estimate are taken from the first calculation, so those aren't checked. For a localised carrier only the closed shell at its structure was repeated, since its energy is taken from that.", "levels_above_valence_band": {"(+5/+4)": {"VASP_eV": 0.33, "dft_eV": 0.41, "difference_as_percent_of_the_gap": 2.0}, "(+4/+3)": {"VASP_eV": 0.72, "dft_eV": 0.79, "difference_as_percent_of_the_gap": 1.6}, "(+3/+2)": {"VASP_eV": 1.03, "dft_eV": 1.08, "difference_as_percent_of_the_gap": 1.1}}, "formation_energy_from_the_elements_in_mid_gap": {"dft_eV": 4.11, "difference_as_percent": -12.6}, "search_by_charge": {"+6": "It found a state 0.44 eV below its first run, with a net moment of 4.0 μB.", "+5": "It found no state more than 0.05 eV lower.", "+4": "It found no state more than 0.05 eV lower.", "+3": "It found no state more than 0.05 eV lower.", "+2": "It found no state more than 0.05 eV lower."}}, "g0w0": {"method": "Our DFT code ran G₀W₀ from r²SCAN, without spin–orbit coupling, on the host's own cell, with a k-mesh of 4×4×4, and on the defect's closed shells, with the supercell's 60 sites and one k-point. A closed shell's quasiparticle gives the level with the atoms held, and our own code corrects that for the cell's size, taking its charge as a point. VASP's energy of the relaxation that follows is added where an electron leaves, and subtracted where one arrives. A level that takes several electrons at once is the mean of its steps. These levels weren't converged in the cell's size or checked against measurements, and a d or f level can depend strongly on the functional from which G₀W₀ starts.", "host's_gap_eV": 4.08, "levels": {"(+3/+2)": {"r²SCAN's_level_as_percent_of_HSE06's_gap": 26, "G₀W₀'s_level_above_its_valence_band_eV": 0.7, "as_percent_of_its_gap": 17, "steps": [{"from_charge": 2, "to_charge": 3, "G₀W₀'s_level_with_the_atoms_held_eV": 0.01, "r²SCAN's_relaxation_energy_eV": 0.69}]}}}}, "HSE06": {"method": {"name": "HSE06 supercell at one k-point, with the atoms relaxed from where r²SCAN left them after a search in PBEsol, and corrected for its size", "program": "Our DFT code, after the semilocal runs in VASP 6.6.1, with our own scripts for the search, the relaxations and the size correction", "known_error": "As it's run here, against 9 measured levels of interstitials (all in Si or Ge), this method was 0.13 eV off on average, or 12% of the gap (28% at worst), where guessing mid-gap is 26% off. Any that it didn't find in the gap (2) count as at its edge. That missed our pass mark, since it lacked over a fifth of the levels. It gave no value for 1 more. As it's run here, against 33 measured levels of 4d and 5d metals on a site (21 in Si or Ge), this method was 0.12 eV off on average, or 10% of the gap (32% at worst), and mostly too high, where guessing mid-gap is 26% off. Any that it didn't find in the gap (6) count as at its edge. That passed our mark. The tests of the method as it's run here weren't blind: the calculation, and our rules for which values count, were refined after results on those cases had been seen, though nothing was fitted to them."}, "values": {"host_band_gap_eV": 4.16, "stable_charges": null, "transition_levels": [{"charges": "+4/+3", "above_valence_band_eV": 0.55, "below_conduction_band_eV": 3.61}, {"charges": "+3/+2", "above_valence_band_eV": 0.97, "below_conduction_band_eV": 3.19}, {"charges": "+2/+1", "above_valence_band_eV": 3.59, "below_conduction_band_eV": 0.57}, {"charges": "+1/0", "above_valence_band_eV": null, "below_conduction_band_eV": null}], "capture_of_a_carrier": {"charge_before": 3, "captures": "electron", "zero_phonon_line_eV": 3.19, "relaxation_energy_eV": 0.87, "mean_phonon_energy_meV": 73, "huang_rhys_factor": 11.9, "classical_barrier_to_nonradiative_capture_eV": 1.55, "emission_peak_if_radiative_eV": 2.32, "emission_width_at_300_K_eV": 0.63}}}, "DD-RSH-CAM": {"method": {"name": "DD-RSH-CAM supercell at one k-point, with the atoms relaxed from where r²SCAN left them after a search in PBEsol, and corrected for its size", "program": "Our DFT code, after the semilocal runs in VASP 6.6.1, with our own scripts for the search, the relaxations and the size correction", "known_error": "As it's run here, against 9 measured levels of interstitials (all in Si or Ge), this method was 0.23 eV off on average, or 20% of the gap (54% at worst), and mostly too high, where guessing mid-gap is 26% off. Any that it didn't find in the gap (2) count as at its edge. That missed our pass mark, since it lacked over a fifth of the levels. It gave no value for 1 more. As it's run here, against 31 measured levels of 4d and 5d metals on a site (21 in Si or Ge), this method was 0.17 eV off on average, or 13% of the gap (32% at worst), and mostly too high, where guessing mid-gap is 25% off. Any that it didn't find in the gap (6) count as at its edge. That passed our mark. It gave no value for 2 more. The tests of the method as it's run here weren't blind: the calculation, and our rules for which values count, were refined after results on those cases had been seen, though nothing was fitted to them."}, "values": {"host_band_gap_eV": 5.19, "stable_charges": null, "transition_levels": [{"charges": "+4/+3", "above_valence_band_eV": 1.11, "below_conduction_band_eV": 4.08}, {"charges": "+3/+2", "above_valence_band_eV": 1.37, "below_conduction_band_eV": 3.82}, {"charges": "+2/+1", "above_valence_band_eV": 3.89, "below_conduction_band_eV": 1.3}, {"charges": "+1/0", "above_valence_band_eV": null, "below_conduction_band_eV": null}], "capture_of_a_carrier": {"charge_before": 3, "captures": "electron", "zero_phonon_line_eV": 3.82, "relaxation_energy_eV": 0.97, "mean_phonon_energy_meV": 74, "huang_rhys_factor": 13.1, "classical_barrier_to_nonradiative_capture_eV": 2.08, "emission_peak_if_radiative_eV": 2.85, "emission_width_at_300_K_eV": 0.67}}}}, "formation_energy_from_the_elements_in_mid_gap": {"about": "The guest comes from its element at 0 K, and any atom that it replaces returns to its own, so no compound limits their chemical potentials. The Fermi level is in the middle of HSE06's gap, and each method has its own lowest charge there. The elements have r²SCAN's structures and magnetic orders in each method, but for weak moments and moves worth under 0.05 eV, and any change that r²SCAN found in a larger supercell is added in each. Unless it's noted otherwise, the r²SCAN and rev-vdW-DF2 values are VASP's, shifted by our DFT code's difference from it on single points in r²SCAN. The HSE06 value comes from the same code and supercells as its levels, with no dispersion forces. The rev-vdW-DF2 value comes from single points in VASP on r²SCAN's structures and spins, at each charge within 0.5 eV of the lowest in r²SCAN. HSE06's and rev-vdW-DF2's formation energies haven't been checked against measurements. HSE06's value rests on elemental Pt, and a hybrid is poorly suited to a metal with partly filled d bands. The shift of VASP's values is 0.59 eV downwards.", "r²SCAN": {"program": "VASP, shifted towards our DFT code", "charge": 2, "energy_eV": 4.11}, "HSE06": {"program": "our DFT code", "charge": 2, "energy_eV": 3.87, "by_charge_with_fermi_level_at_valence_band_top_eV": {"+4": -1.8, "+3": -1.26, "+2": -0.29, "+1": 3.29}}, "rev-vdW-DF2": {"program": "VASP, shifted towards our DFT code", "charge": 2, "energy_eV": 4.26}, "agreement": {"on_the_sign": "they agree", "spread_eV": 0.39, "spread_as_percent_of_the_mean_size": 10}}, "explaining_quantities": {"about": "These are for the first supercell, and the charges that came out stable, except those whose energy is only an estimate. Each functional relaxes from the last one's structure, and stops once it's predicted to gain under 8 meV more (16 in r²SCAN, after its first step), so distances may be a few hundredths of an Å off its own minimum, or still the last one's. One k-point can split bonds that should be equal, by as much as 6% for a soft centre in a narrow gap, and so a splitting of that size doesn't show a real distortion. A guest's move off its site may be false too. Orbitals are Kohn–Sham ones at the supercell's one k-point, which misses the band edges, and count from that functional's own valence-band top with no correction for the cell's charge, so they aren't transition levels. The nearest atoms needn't all be bonded.", "host_band_edges_on_r²SCAN's_structure_with_the_mean_potentials_aligned": {"r²SCAN": {"valence_band_top_eV": 0.0, "conduction_band_bottom_eV": 2.83}, "HSE06": {"valence_band_top_eV": -0.73, "conduction_band_bottom_eV": 3.23}}, "host_static_permittivity_in_r²SCAN_principal_values": [23.8, 46.5, 46.5], "r²SCAN": {"moments_and_shares": "within VASP's atomic spheres", "by_charge": {"+6": {"is_settled": false, "nearest_atoms_Å": {"O": [1.92, 1.93, 1.93, 1.93]}, "largest_move_of_a_host_atom_Å": 0.71, "the_cell's_moment_μB": 0, "highest_filled_orbital": {"eV": -0.11, "percent_on_the_guest": 44}, "lowest_empty_orbital": {"eV": -0.06, "percent_on_the_guest": 20}}, "+5": {"nearest_atoms_Å": {"O": [1.9, 1.9, 1.9, 1.9]}, "largest_move_of_a_host_atom_Å": 0.7, "the_cell's_moment_μB": 3, "moment_on_the_guest_μB": 0.85, "highest_filled_orbital": {"eV": -0.15, "percent_on_the_guest": 2}, "lowest_empty_orbital": {"eV": 0.02, "percent_on_the_guest": 47}}, "+4": {"nearest_atoms_Å": {"O": [1.94, 1.94, 1.94, 1.94]}, "largest_move_of_a_host_atom_Å": 0.68, "the_cell's_moment_μB": 2, "moment_on_the_guest_μB": 0.56, "highest_filled_orbital": {"eV": 0.05, "percent_on_the_guest": 49}, "lowest_empty_orbital": {"eV": 0.47, "percent_on_the_guest": 34}}, "+3": {"nearest_atoms_Å": {"O": [1.94, 1.94, 2.02, 2.03]}, "largest_move_of_a_host_atom_Å": 0.68, "the_cell's_moment_μB": 1, "moment_on_the_guest_μB": 0.36, "highest_filled_orbital": {"eV": 0.19, "percent_on_the_guest": 30}, "lowest_empty_orbital": {"eV": 0.63, "percent_on_the_guest": 42}}, "+2": {"nearest_atoms_Å": {"O": [2.03, 2.03, 2.03, 2.03]}, "largest_move_of_a_host_atom_Å": 0.66, "the_cell's_moment_μB": 0, "highest_filled_orbital": {"eV": 0.27, "percent_on_the_guest": 41}, "lowest_empty_orbital": {"eV": 2.76, "percent_on_the_guest": 1}}, "+1": {"is_settled": false, "nearest_atoms_Å": {"O": [2.03, 2.03, 2.03, 2.03]}, "largest_move_of_a_host_atom_Å": 0.66, "percent_of_the_trapped_carrier_on_the_guest": 1}}}, "HSE06": {"moments_and_shares": "Hirshfeld's and Voronoi's, in our DFT code", "by_charge": {"+6": {"is_settled": false, "nearest_atoms_Å": {"O": [1.87, 1.87, 1.87, 1.87]}, "largest_move_of_a_host_atom_Å": 0.75, "the_cell's_moment_μB": 2, "moment_on_the_guest_μB": 1.03, "highest_filled_orbital": {"eV": -0.09, "percent_on_the_guest": 0}, "lowest_empty_orbital": {"eV": 1.06, "percent_on_the_guest": 46}}, "+4": {"is_settled": false, "nearest_atoms_Å": {"O": [1.91, 1.91, 1.92, 1.92]}, "largest_move_of_a_host_atom_Å": 0.74, "the_cell's_moment_μB": 2, "moment_on_the_guest_μB": 0.67, "highest_filled_orbital": {"eV": -0.03, "percent_on_the_guest": 32}, "lowest_empty_orbital": {"eV": 1.59, "percent_on_the_guest": 32}}, "+3": {"is_settled": false, "nearest_atoms_Å": {"O": [1.91, 1.92, 2.01, 2.02]}, "largest_move_of_a_host_atom_Å": 0.71, "the_cell's_moment_μB": 1, "moment_on_the_guest_μB": 0.42, "highest_filled_orbital": {"eV": 0.19, "percent_on_the_guest": 28}, "lowest_empty_orbital": {"eV": 1.88, "percent_on_the_guest": 40}}, "+2": {"is_settled": false, "nearest_atoms_Å": {"O": [2.01, 2.01, 2.02, 2.02]}, "largest_move_of_a_host_atom_Å": 0.67, "the_cell's_moment_μB": 0, "highest_filled_orbital": {"eV": 0.27, "percent_on_the_guest": 34}, "lowest_empty_orbital": {"eV": 4.19, "percent_on_the_guest": 1}}, "+1": {"is_settled": false, "nearest_atoms_Å": {"O": [2.01, 2.01, 2.02, 2.02]}, "largest_move_of_a_host_atom_Å": 0.67, "the_cell's_moment_μB": 1, "moment_on_the_guest_μB": 0.02, "highest_filled_orbital": {"eV": 2.76, "percent_on_the_guest": 3}, "lowest_empty_orbital": {"eV": 4.23, "percent_on_the_guest": 1}}}}, "DD-RSH-CAM": {"moments_and_shares": "Hirshfeld's and Voronoi's, in our DFT code", "by_charge": {"+6": {"is_settled": false, "nearest_atoms_Å": {"O": [1.87, 1.87, 1.88, 1.9]}, "largest_move_of_a_host_atom_Å": 0.76, "the_cell's_moment_μB": 2, "moment_on_the_guest_μB": 0.9, "highest_filled_orbital": {"eV": -0.06, "percent_on_the_guest": 1}, "lowest_empty_orbital": {"eV": 2.05, "percent_on_the_guest": 48}}, "+4": {"is_settled": false, "nearest_atoms_Å": {"O": [1.91, 1.91, 1.91, 1.93]}, "largest_move_of_a_host_atom_Å": 0.75, "the_cell's_moment_μB": 2, "moment_on_the_guest_μB": 0.59, "highest_filled_orbital": {"eV": 0.05, "percent_on_the_guest": 1}, "lowest_empty_orbital": {"eV": 2.63, "percent_on_the_guest": 32}}, "+3": {"is_settled": false, "nearest_atoms_Å": {"O": [1.9, 1.91, 2.0, 2.01]}, "largest_move_of_a_host_atom_Å": 0.72, "the_cell's_moment_μB": 1, "moment_on_the_guest_μB": 0.42, "highest_filled_orbital": {"eV": 0.11, "percent_on_the_guest": 21}, "lowest_empty_orbital": {"eV": 2.83, "percent_on_the_guest": 39}}, "+2": {"is_settled": false, "nearest_atoms_Å": {"O": [2.0, 2.01, 2.01, 2.02]}, "largest_move_of_a_host_atom_Å": 0.67, "the_cell's_moment_μB": 0, "highest_filled_orbital": {"eV": 0.23, "percent_on_the_guest": 34}, "lowest_empty_orbital": {"eV": 5.22, "percent_on_the_guest": 1}}, "+1": {"is_settled": false, "nearest_atoms_Å": {"O": [2.01, 2.01, 2.01, 2.01]}, "largest_move_of_a_host_atom_Å": 0.69, "the_cell's_moment_μB": 1, "moment_on_the_guest_μB": 0.01, "highest_filled_orbital": {"eV": 2.15, "percent_on_the_guest": 4}, "lowest_empty_orbital": {"eV": 5.29, "percent_on_the_guest": 0}}}}}, "structure": {"host": {"relaxed_in": "r²SCAN", "relaxed_by": "our DFT code", "cell": {"a": 5.68, "c": 6.994}, "sites": [["Ba", "3a", 0, 0, 0], ["Ti", "3a", 0, 0, 0.4865], ["O", "9b", 0.1634, 0.8366, 0.3496]], "starting_structure": "a measured one from the Crystallography Open Database"}, "defect_in_r²SCAN": {"supercell_vectors_Å": [[-5.68, 6.558, -4.663], [2.84, 8.198, 4.663], [5.68, 6.558, -4.663]], "the_16_nearest_atoms_from_the_guest_by_charge_Å": {"+6, not settled": [["O", 0.0, 1.59, -1.09], ["O", -1.36, -0.77, -1.12], ["O", -0.04, -1.56, 1.13], ["O", 1.33, 0.8, 1.15], ["Ba", 1.91, -1.08, -1.53], ["Ba", -1.91, 1.11, 1.51], ["Ti", -1.46, -2.67, -0.05], ["Ti", 1.57, 2.61, -0.04], ["Ti", 1.58, -0.92, 2.44], ["Ti", -1.47, 0.86, -2.53], ["O", 0.0, 0.02, -3.38], ["O", 2.76, 1.66, -1.1], ["O", 2.77, -1.6, 1.18], ["O", -0.02, -3.22, -1.12], ["O", -0.02, 0.01, 3.48], ["O", -0.02, 3.28, 1.2]], "+5": [["O", -0.01, 1.56, -1.08], ["O", -0.01, -1.55, 1.1], ["O", -1.36, -0.76, -1.09], ["O", 1.33, 0.78, 1.11], ["Ba", -1.9, 1.11, 1.5], ["Ba", 1.91, -1.08, -1.55], ["Ti", -1.45, -2.69, -0.08], ["Ti", 1.6, -0.93, 2.44], ["Ti", 1.6, 2.63, -0.05], ["Ti", -1.47, 0.86, -2.57], ["O", -0.01, 0.02, -3.38], ["O", 2.77, -1.6, 1.17], ["O", 2.76, 1.66, -1.12], ["O", -0.02, -3.23, -1.14], ["O", 0.0, 0.01, 3.46], ["O", -0.02, 3.28, 1.18]], "+4": [["O", -0.01, -1.58, 1.12], ["O", 1.36, 0.8, 1.13], ["O", -0.02, 1.59, -1.11], ["O", -1.38, -0.78, -1.12], ["Ba", -1.89, 1.11, 1.47], ["Ba", 1.9, -1.08, -1.55], ["Ti", 1.58, -0.92, 2.4], ["Ti", -1.43, -2.67, -0.1], ["Ti", 1.59, 2.59, -0.08], ["Ti", -1.44, 0.83, -2.56], ["O", -0.01, 0.01, -3.4], ["O", 2.78, -1.61, 1.16], ["O", 2.78, 1.65, -1.14], ["O", -0.02, -3.24, -1.15], ["O", -0.03, 0.01, 3.46], ["O", -0.03, 3.29, 1.18]], "+3": [["O", -0.01, -1.58, 1.12], ["O", 0.0, 1.6, -1.1], ["O", 1.42, 0.83, 1.18], ["O", -1.45, -0.83, -1.15], ["Ba", -1.88, 1.09, 1.5], ["Ba", 1.93, -1.09, -1.52], ["Ti", -1.4, 0.78, -2.5], ["Ti", -1.41, -2.63, -0.12], ["Ti", 1.61, 2.52, -0.04], ["Ti", 1.6, -0.88, 2.39], ["O", 0.01, 0.0, -3.39], ["O", 2.8, -1.63, 1.18], ["O", 2.81, 1.66, -1.13], ["O", -0.01, -3.27, -1.14], ["O", -0.03, 0.01, 3.5], ["O", -2.88, 1.68, -1.11]], "+2": [["O", -0.05, -1.67, 1.15], ["O", 1.41, 0.86, 1.17], ["O", -1.47, -0.79, -1.16], ["O", -0.07, 1.66, -1.17], ["Ba", 1.81, -1.08, -1.6], ["Ba", -1.97, 1.1, 1.39], ["Ti", 1.46, -0.87, 2.26], ["Ti", 1.45, 2.5, -0.16], ["Ti", -1.44, -2.59, -0.16], ["Ti", -1.44, 0.8, -2.55], ["O", 2.74, -1.61, 1.14], ["O", 2.74, 1.67, -1.2], ["O", -0.12, 0.03, 3.43], ["O", -0.05, 0.01, -3.47], ["O", -0.06, -3.26, -1.22], ["O", -0.12, 3.32, 1.17]], "+1, not settled": [["O", -1.44, -0.86, -1.14], ["O", 0.02, 1.68, -1.14], ["O", -0.01, -1.66, 1.16], ["O", 1.43, 0.82, 1.19], ["Ba", -1.87, 1.04, 1.52], ["Ba", 1.91, -1.13, -1.49], ["Ti", 1.55, 2.45, -0.07], ["Ti", -1.38, 0.76, -2.45], ["Ti", -1.36, -2.63, -0.07], ["Ti", 1.55, -0.91, 2.35], ["O", 0.03, -0.03, -3.38], ["O", 2.84, 1.62, -1.13], ["O", -2.87, 1.64, -1.07], ["O", 0.01, -3.31, -1.14], ["O", 2.83, -1.66, 1.21], ["O", -0.04, 3.28, 1.25]]}}}, "notes": {"on all the methods": ["Charges from +6 to +2 were calculated, and +1 only with a trapped electron, in a supercell of 60 atoms whose images lie 9.8 Å apart. There, at one mean-value k-point, away from Γ, VASP relaxed 166 defect structures with PBEsol, and then, with r²SCAN, the best at each charge that the defect held. A relaxation stops, often at its first step in the second functional, once it is predicted to gain under 4 meV more in the first or 8 meV in the second (16 after its first step), and that gain is counted. One that runs out of steps may have up to 50 meV left. The size correction (after Kumagai and Oba) uses a static permittivity of 24 to 47 by axis. Of the structures in PBEsol, 120 began from random places, at charges of +6, +5, +4, +3 and +2, and 19 of these came to no usable end. An earlier best structure at each such charge was also relaxed further in PBEsol, towards a tolerance of 0.2 meV. Where PBEsol left other forms near the best there, the lowest few were relaxed in r²SCAN too. That stage, with its finds carried to nearby charges, lowered the first supercell's own state by 0.11 eV at +6, 0.05 eV at +5, 0.17 eV at +4, 0.20 eV at +3 and 0.18 eV at +2.", "With r²SCAN, VASP also ran the states that are stable or nearly so in a larger supercell, of 130 atoms whose images lie 12.7 Å apart, but at a charge of +5, a carrier that was held in the first cell didn't stay localised there by our test, which can be too strict. So they all keep the first cell's energies, of which that state's is less sure than usual.", "Only its likeliest places and some random ones were calculated, so a lower one may have been missed.", "A guest that takes a host atom's site, and leaves that atom between the others, can count as this defect too, but the search often misses such forms. The values aren't compared with those of the two as separate defects, which may cost less.", "Only the nearest neighbours are listed, so longer bonds may be left out.", "Every value leaves out spin–orbit coupling, which in r²SCAN hardly changes the host's gap. It is strong in the 5d shell of Pt, so any level or spin that involves that shell is less sure.", "The host was relaxed with its symmetry kept. On a coarser k-mesh that both codes took, VASP's gap with the supercell's PAW files differs from our DFT code's in HSE06 by −0.079 eV (−2.0%), and in DD-RSH-CAM by −0.089 eV (−1.8%). The conduction-band bottom is set by our DFT code's gap, so depths below it from VASP's cells would change by as much against VASP's own.", "DD-RSH-CAM's share of exact exchange comes from the electronic permittivity in r²SCAN, and wasn't made self-consistent. Fitted to the screening in the random-phase approximation on r²SCAN's bands, its inverse range is 1.46 Å⁻¹.", "The search can still miss a lower structure. In 91 settled defects of a random sample, twelve further random starting structures at each charge that they held lowered the least energy at some Fermi level by over 0.1 eV in 11, in r²SCAN's first supercell. The median of those falls was 0.4 eV (17% of the gap), and the largest 1.9 eV. Counting unstable charges too, 27 of 424 states fell by over 0.1 eV. This record's search had one more round than was tested there, and how often that still misses a structure wasn't measured.", "At a charge of +6, +5, +4, +3 and +2, the search's last stage replaced its earlier state, for a gain of under 0.5 eV. That earlier state could still be the lower in a larger supercell or a hybrid.", "To scale any error here, 0.1 eV is 2.5% of this crystal's gap in HSE06. The tests and other runs of ours that the methods' notes cite mostly used earlier builds of the programs."], "on r²SCAN": ["At a charge of +6, r²SCAN in our DFT code has a state with a net moment of 4.0 μB that lies 0.44 eV lower on the same structure. It has a carrier in a wide orbital, which that functional's narrow gap favours, so it may be false.", "Aligned by the mean electrostatic potential, HSE06's valence-band top lies 0.73 eV below r²SCAN's, and its conduction-band bottom 0.41 eV above r²SCAN's, whose gap is 2.83 eV with the supercell's settings. Unless it is said below, a deep level stays put while those edges move, so its depth changes by that edge's shift.", "It isn't known whether the defect can turn negative.", "At a charge of +4, with two unpaired electrons and 79% of the atoms' spin on one Pt and four O, it has 4 O at 1.94 Å. At a charge of +3, with one unpaired electron and 85% of the atoms' spin on one Pt and two O, it has 4 O at 1.94 to 2.03 Å. At a charge of +5, with three unpaired electrons and 41% of the atoms' spin on one Pt and one O, it has 4 O at 1.90 Å, and 2 Ba atoms have moved 0.6 to 0.7 Å away from it. At a charge of +2, it has 4 O at 2.03 Å. At a charge of +6, it has 4 O at 1.93 Å, and 2 Ba atoms have moved 0.6 to 0.7 Å away from it. At a charge of +1 the defect has the localised electron. 34% of its orbital is on one Ti, with 40% in all on three more Ti, up to 5.5 Å away. The first Ti's 6 bonds to O, of 1.85 to 2.17 Å, change by between −0.02 and +0.06 Å.", "At a charge of +3 the defect can capture an electron from the conduction-band bottom, which frees 2.93 eV. The atoms then move, by 2.4 amu^½ Å in mass-weighted distance, and give 0.76 eV to phonons, so the emission peaks at 2.17 eV. Of that relaxation, 0.25 eV is the correction for the cell's size, mostly for the ions' polarisation beyond it. The motion and its forces are only those within the cell. By the forces that set off that motion, the phonons' mean energy is 70 meV, and so the Huang–Rhys factor is 11. That makes the band 0.54 eV wide at half its height in the cold, and 0.58 eV at 300 K. The two states' parabolas cross 1.6 eV up, which is the classical barrier to capture without light. Any error in HSE06's gap passes into these energies. Stiff modes rule the phonons' mean energy, so the Huang–Rhys factor is a lower bound. This isn't the light of a transition within Pt's own d or f shells, which wasn't calculated. The electron is taken from its band's edge, though by this method it first traps itself in this crystal, by 0.26 eV, which would lower the zero-phonon line by as much. In our tests of an earlier version of this method in GaN, emission peaks were 0.15 to 0.9 eV too low, or 4 to 26% of its gap.", "Where Pt has a partly filled d or f shell, its levels are less sure, since r²SCAN misplaces such a shell. At a charge of +6 a state with two unpaired electrons lay lowest in PBEsol, but had some of its charge in a band. So the one that was kept, with no unpaired electrons, may be an excited state, and that charge more stable than it seems. At a charge of +6 the correction for the cell's size is 1.9 eV. It takes the charge as a point, and hasn't been tested here at so high a charge, so what rests on that state is less sure than usual.", "At a charge of +1 the electron is loosely trapped. In our tests such ones came out up to 1.1 eV deeper than in HSE06, so that charge's energy and levels aren't settled. At a charge of +6, but for the move of the valence-band top to HSE06's, holes are bound hardly more deeply than in the perfect crystal, if at all, and may lie on the host. So that charge isn't counted. Whether a charge more positive than +5 is stable isn't known, since that turns on an energy that this method can't give. Whether a charge more negative than +1 is stable isn't known, since that turns on an energy that this method can't give.", "These numbers aren't settled, and are only for information. With the Fermi level at the valence-band top, the formation energy came out at −2.19 eV at a charge of +6, 3.78 eV at +1 and 7.72 eV or less at 0. A bound isn't a run's energy, but that of the next charge with a weakly bound carrier added. A localised carrier's energy is from an orbital of the distorted cell without it, and moves with its band edge from r²SCAN to HSE06. Counted from the valence-band top, the runs put the level (+6/+5) at 0.26 eV and the level (+2/+1) at 3.63 eV.", "With the Fermi level less than 0.40 eV above the valence-band top its energy is below zero, so it would form until it had pushed the Fermi level back.", "The size correction reaches 1.9 eV, so the energy at a charge of +5 is less sure. The level (+5/+4) lies inside r²SCAN's own valence band, and would leave the gap if it moved with that edge to HSE06's. The level (+4/+3) lies inside r²SCAN's own valence band, and would leave the gap if it moved with that edge to HSE06's. By this method, the last hole at a charge of +5 is bound hardly more deeply, if at all, than one that traps itself in the perfect crystal, which gains 0.28 eV with its self-interaction avoided. So it may belong or pass to the host, and that charge may not be stable. In such a compound of Ti, HSE06's gap may be too wide as well as too narrow, and the levels' depths err with it. The edges' error also passes into the formation energies of charged states, and of those with a shallow or localised carrier.", "The chemical potentials rest on energies at 0 K in r²SCAN, by our DFT code, of the elements, the host and any competing phases, each relaxed within its symmetry and searched for lower magnetic states in small cells. Those phases were picked from lists of known and predicted crystals by earlier calculations and learned potentials' estimates, so one may have been missed. Unmeasured cells that seem to be only the host with a little of the guest weren't counted."], "on HSE06": ["Our DFT code then relaxed the perfect cell and seven of the defect's structures in HSE06, on the same lattice. The perfect cell's atoms moved by up to 0.04 Å, which gained 0.23 eV, and the defect's structures were given the same moves beforehand. The valence-band top and the gap of 4.16 eV are HSE06's by our DFT code for the crystal's own cell, whose atoms were relaxed likewise, but on a k-mesh and with its symmetry kept. That widened the gap by 0.20 eV.", "The study in r²SCAN has these doubts. At a charge of +1 the electron is loosely trapped. In our tests such ones came out up to 1.1 eV deeper than in HSE06, so that charge's energy and levels aren't settled. At a charge of +6, but for the move of the valence-band top to HSE06's, holes are bound hardly more deeply than in the perfect crystal, if at all, and may lie on the host. So that charge isn't counted. Whether a charge more positive than +5 is stable isn't known, since that turns on an energy that this method can't give. Whether a charge more negative than +1 is stable isn't known, since that turns on an energy that this method can't give. The hybrid started only from its structures, so a level beside a charge of +6 isn't settled here either.", "At a charge of +6 the last holes include some on the host's atoms, up to 4.6 Å from the guest. Their level of 0.15 eV is hardly deeper, if at all, than that of a hole in the perfect crystal, which we estimate at 0.35 eV. So that charge isn't counted. Whether a charge more positive than +4 is stable isn't known.", "At each structure's end our DFT code searched for a lower electronic state, with the net spin free. The atoms were held in that search, so it can miss a state that is lower only once they have moved. For the states that count it found none more than 0.03 eV lower.", "As the Fermi level rises through the gap, the defect's charge seems to go from +6 to +4, then +3, then +2, then +1, then 0. (+6/+4) isn't settled, and came out 0.15 eV above the valence-band top and 4.01 eV below the conduction-band bottom. It takes more than one electron at once (negative U), and there the charge +5 lies 0.11 eV higher. (+4/+3) lies 0.55 eV above the valence-band top and 3.61 eV below the conduction-band bottom. (+3/+2) lies 0.97 eV above the valence-band top and 3.19 eV below the conduction-band bottom. (+2/+1) lies 3.59 eV above the valence-band top and 0.57 eV below the conduction-band bottom. (+1/0) isn't settled: at a charge of 0, a further electron may well be held like the one before it, but this method can't show by how much. It isn't known whether the defect can turn negative.", "Counting from the valence-band top, the study from r²SCAN's energies, in HSE06's gap of 3.96 eV on r²SCAN's structure, has (+6/+5) at 0.26 eV; (+5/+4) at 0.33 eV; (+4/+3) at 0.72 eV; (+3/+2) at 1.03 eV; (+2/+1) at 3.63 eV; (+1/0) not settled. That study's energy at a charge of +1 isn't plain r²SCAN's, whose self-interaction tends to spread a carrier. The trapped electron's energy is taken from its orbital, as calculated in the same structure without that carrier. Not all of that study's levels are settled.", "At a charge of +4, with two unpaired electrons and 90% of the atoms' spin on one Pt and four O, it has 4 O at 1.92 Å, and 2 Ba atoms have moved 0.6 to 0.7 Å away from it. At a charge of +3, with one unpaired electron and 92% of the atoms' spin on one Pt and two O, it has 4 O at 1.91 to 2.02 Å, and 2 Ba atoms have moved 0.6 to 0.7 Å away from it. At a charge of +6, with two unpaired electrons and 70% of the atoms' spin on one Pt and three O, it has 4 O at 1.87 Å, and 2 Ba atoms have moved 0.6 to 0.8 Å away from it. At a charge of +2, it has 4 O at 2.02 Å. At a charge of +1, with one unpaired electron and 75% of the atoms' spin on one Ti, it has 4 O at 2.02 Å.", "The defect's own relaxation in HSE06 gained 0.80 eV at +6, 0.24 eV at +5, 0.17 eV at +4, 0.12 eV at +3, 0.06 eV at +2 and 0.19 eV at +1. With self-interaction taken out, the study in r²SCAN traps an electron 0.33 eV from the conduction-band bottom, at a charge of +1. Methods can differ by half an eV or more on such a carrier, even on one structure.", "At a charge of +3 the defect can capture an electron from the conduction-band bottom, which frees 3.19 eV. The atoms then move, by 2.3 amu^½ Å in mass-weighted distance, and give 0.87 eV to phonons, so the emission peaks at 2.32 eV. Of that relaxation, 0.22 eV is the correction for the cell's size, mostly for the ions' polarisation beyond it. The motion and its forces are only those within the cell. By the forces that set off that motion, the phonons' mean energy is 73 meV, and so the Huang–Rhys factor is 12. That makes the band 0.59 eV wide at half its height in the cold, and 0.63 eV at 300 K. The two states' parabolas cross 1.5 eV up, which is the classical barrier to capture without light. Any error in HSE06's gap passes into these energies. Stiff modes rule the phonons' mean energy, so the Huang–Rhys factor is a lower bound. This isn't the light of a transition within Pt's own d or f shells, which wasn't calculated. This hybrid's light, as it's calculated here, wasn't checked against measurement.", "Where Pt has a partly filled d or f shell, its levels are less sure, since its starting structures and spins come from semilocal functionals, and a hybrid too can misplace such a shell. That near the valence-band top, and at so high a charge, (+6/+4) may not lie in the gap at all, given the error of the correction for the cell's size. At a charge of +6 the correction for the cell's size is 0.0 eV. It takes the charge as a point, and hasn't been tested here at so high a charge, so what rests on that state is less sure than usual.", "In such a compound of Ti, HSE06's gap may be too wide as well as too narrow, and the levels' depths err with it.", "The search can miss holes that are trapped on separate anions, and the hybrid was given a further start for them only where its notes say so, on one choice of atoms. So a state with several holes may lie lower than any here, by some tenths of an eV or more, which would move or add levels on the valence band's side."], "on DD-RSH-CAM": ["Our DFT code then relaxed the perfect cell and seven of the defect's structures in DD-RSH-CAM, on the same lattice. The perfect cell's atoms moved by up to 0.04 Å, which gained 0.33 eV, and the defect's structures were given the same moves beforehand. The valence-band top and the gap of 5.19 eV are DD-RSH-CAM's by our DFT code for the crystal's own cell, whose atoms were relaxed likewise, but on a k-mesh and with its symmetry kept. That widened the gap by 0.26 eV. DD-RSH-CAM's share of exact exchange falls from 100% at short range to 19% at long range, which is the inverse of the crystal's electronic permittivity, and is half way between at 0.3 Å. Where a band edge is made of d levels whose shell isn't full, DD-RSH-CAM's gap can be far too wide: by 1 to 3 eV in the monoxides from MnO to NiO (Liu et al., 2020, J. Phys.: Condens. Matter 32, 015502). In our tests it is 0.7 eV too wide in TiO₂, whose shell is empty, and in LiCoO₂, whose cobalt has no moment, it is 6.5 eV where HSE06 gives 4.2.", "The study in r²SCAN has these doubts. At a charge of +1 the electron is loosely trapped. In our tests such ones came out up to 1.1 eV deeper than in HSE06, so that charge's energy and levels aren't settled. At a charge of +6, but for the move of the valence-band top to HSE06's, holes are bound hardly more deeply than in the perfect crystal, if at all, and may lie on the host. So that charge isn't counted. Whether a charge more positive than +5 is stable isn't known, since that turns on an energy that this method can't give. Whether a charge more negative than +1 is stable isn't known, since that turns on an energy that this method can't give. The hybrid started only from its structures, so a level beside a charge of +6 isn't settled here either.", "At a charge of +6 the last holes include some on the host's atoms, up to 4.6 Å from the guest. Their level of 0.75 eV is hardly deeper, if at all, than that of a hole in the perfect crystal, which we estimate at 1.10 eV. So that charge isn't counted. Whether a charge more positive than +4 is stable isn't known.", "At each structure's end our DFT code searched for a lower electronic state, with the net spin free. The atoms were held in that search, so it can miss a state that is lower only once they have moved. For the states that count it found none more than 0.03 eV lower.", "As the Fermi level rises through the gap, the defect's charge seems to go from +6 to +4, then +3, then +2, then +1, then 0. (+6/+4) isn't settled, and came out 0.75 eV above the valence-band top and 4.44 eV below the conduction-band bottom. It takes more than one electron at once (negative U), and there the charge +5 lies 0.28 eV higher. (+4/+3) lies 1.11 eV above the valence-band top and 4.08 eV below the conduction-band bottom. (+3/+2) lies 1.37 eV above the valence-band top and 3.82 eV below the conduction-band bottom. (+2/+1) lies 3.89 eV above the valence-band top and 1.30 eV below the conduction-band bottom. (+1/0) isn't settled: at a charge of 0, a further electron may well be held like the one before it, but this method can't show by how much. It isn't known whether the defect can turn negative.", "Counting from the valence-band top, the study from r²SCAN's energies, in HSE06's gap of 4.0 eV, has (+6/+5) at 0.26 eV; (+5/+4) at 0.33 eV; (+4/+3) at 0.72 eV; (+3/+2) at 1.03 eV; (+2/+1) at 3.63 eV; (+1/0) not settled. That puts (+6/+5) 3.69 eV, (+5/+4) 3.63 eV, (+4/+3) 3.24 eV, (+3/+2) 2.93 eV and (+2/+1) 0.33 eV below HSE06's conduction-band bottom. That study's energy at a charge of +1 isn't plain r²SCAN's, whose self-interaction tends to spread a carrier. The trapped electron's energy is taken from its orbital, as calculated in the same structure without that carrier. Not all of that study's levels are settled.", "At a charge of +4, with two unpaired electrons and 84% of the atoms' spin on one Pt and three O, it has 4 O at 1.91 Å, and 2 Ba atoms have moved 0.6 to 0.7 Å away from it. At a charge of +3, with one unpaired electron and 93% of the atoms' spin on one Pt and two O, it has 4 O at 1.90 to 2.01 Å, and 2 Ba atoms have moved 0.6 to 0.7 Å away from it. At a charge of +6, with two unpaired electrons and 77% of the atoms' spin on one Pt and three O, it has 4 O at 1.87 to 1.90 Å, and 2 Ba atoms have moved 0.6 to 0.8 Å away from it. At a charge of +2, it has 4 O at 2.01 Å. At a charge of +1, with one unpaired electron and 82% of the atoms' spin on one Ti, it has 4 O at 2.01 Å.", "The defect's own relaxation in DD-RSH-CAM gained 1.23 eV at +6, 0.44 eV at +5, 0.27 eV at +4, 0.20 eV at +3, 0.12 eV at +2 and 0.40 eV at +1. With self-interaction taken out, the study in r²SCAN traps an electron 0.33 eV from the conduction-band bottom, at a charge of +1. Methods can differ by half an eV or more on such a carrier, even on one structure.", "At a charge of +3 the defect can capture an electron from the conduction-band bottom, which frees 3.82 eV. The atoms then move, by 2.3 amu^½ Å in mass-weighted distance, and give 0.97 eV to phonons, so the emission peaks at 2.85 eV. Of that relaxation, 0.27 eV is the correction for the cell's size, mostly for the ions' polarisation beyond it. The motion and its forces are only those within the cell. By the forces that set off that motion, the phonons' mean energy is 74 meV, and so the Huang–Rhys factor is 13. That makes the band 0.63 eV wide at half its height in the cold, and 0.67 eV at 300 K. The two states' parabolas cross 2.1 eV up, which is the classical barrier to capture without light. Any error in DD-RSH-CAM's gap passes into these energies. Stiff modes rule the phonons' mean energy, so the Huang–Rhys factor is a lower bound. This isn't the light of a transition within Pt's own d or f shells, which wasn't calculated. This hybrid's light, as it's calculated here, wasn't checked against measurement.", "Where Pt has a partly filled d or f shell, its levels are less sure, since its starting structures and spins come from semilocal functionals, and a hybrid too can misplace such a shell. At a charge of +6 the correction for the cell's size is −0.1 eV. It takes the charge as a point, and hasn't been tested here at so high a charge, so what rests on that state is less sure than usual.", "The search can miss holes that are trapped on separate anions, and the hybrid was given a further start for them only where its notes say so, on one choice of atoms. So a state with several holes may lie lower than any here, by some tenths of an eV or more, which would move or add levels on the valence band's side.", "No charge more positive than +6 was calculated, though it may reach one, so a level may be missing, and the formation energy too high."]}, "run_times": ["HSE06 single point, with a search for lower states, in our DFT code, 2 runs (60 to 61 atoms): 127 to 247 s each on 8 vCPUs (AMD EPYC, Intel Xeon).", "HSE06 relaxation, with a search for lower states, in our DFT code, 10 runs (60 to 61 atoms): 240 to 3,587 s each on 8 vCPUs (AMD EPYC, Intel Xeon).", "HSE06 band edges of the host in our DFT code (5 atoms): 7 s on 16 vCPUs (AMD EPYC).", "HSE06 relaxation of the host's own cell in our DFT code (5 atoms): 13 s on 8 vCPUs (AMD EPYC).", "HSE06 band edges of the host in our DFT code (5 atoms): 16 s on 8 vCPUs (Intel Xeon).", "DD-RSH-CAM single point, with a search for lower states, in our DFT code, 2 runs (60 to 61 atoms): 226 to 341 s each on 8 vCPUs (AMD EPYC, Intel Xeon).", "DD-RSH-CAM relaxation, with a search for lower states, in our DFT code, 10 runs (60 to 61 atoms): 403 to 10,939 s each on 8 vCPUs (AMD EPYC, Intel Xeon).", "DD-RSH-CAM band edges of the host in our DFT code (5 atoms): 13 s on 16 vCPUs (AMD EPYC).", "DD-RSH-CAM relaxation of the host's own cell in our DFT code (5 atoms): 23 s on 8 vCPUs (AMD EPYC).", "DD-RSH-CAM band edges of the host in our DFT code (5 atoms): 83 s on 8 vCPUs (Intel Xeon).", "HSE06 single point of a reference in our DFT code (1 atoms): 17 s on 8 vCPUs (AMD EPYC).", "r²SCAN single point, with a search for lower states, in our DFT code, 7 runs (60 to 61 atoms): 36 to 508 s each on 8 vCPUs (AMD EPYC, Intel Xeon).", "r²SCAN single point of a reference in our DFT code (1 atoms): 3 s on 8 vCPUs (AMD EPYC).", "G₀W₀ of the host in our DFT code (5 atoms): 8 s on 16 vCPUs (Intel Xeon).", "G₀W₀ of a doped supercell in our DFT code (61 atoms): 123 s on 16 vCPUs (Intel Xeon)."]}